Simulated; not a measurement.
{"formula": "CdZnSn2As4", "space_group": "I-4", "property": "Seebeck coefficient against doping and temperature", "of": {"carriers": "electrons"}, "method": {"name": "Boltzmann equation at a constant relaxation time, on HSE06's bands with spin–orbit coupling, as our own script fitted them to its levels and r²SCAN's", "program": "The DFT code and BoltzTraP2 26.3.1", "known_error": "In our tests on five undoped semimetals at 300 K, it had the wrong sign in two, and missed the measured coefficients by 8 to 79 μV/K, while it gave another, Fe₂VAl, a false gap of about 1 eV. In later tests with the DFT code on ScAs and WSi₂, whose bands overlap by over 1 eV, it had the right signs, and missed their small coefficients by up to 7 μV/K. In our tests on 16 doped crystals with gaps under 1 eV in r²SCAN, it missed 66 measured coefficients by 20 μV/K in the median, and nine in ten by under 70."}, "notes": ["BoltzTraP2 interpolated the bands from 188 k-points that symmetry leaves distinct, and misses further points near the edges by about 1 meV.", "The undoped values hang on the gap, and the coefficient above all on the assumption that electrons and holes have the same relaxation time. At 300 and 600 K they hold only for a perfect crystal, since a real one's defects can outnumber so few carriers. At 300 K the coefficient can be tens of μV/K off, since the sums count no state over 18 kT from the Fermi level.", "Each mass is that of one parabolic band with as many electrons and the same conductivity or Seebeck coefficient. Those are of the electrons alone, and count the undoped crystal's own among them.", "The values without an axis are for grains of all orientations side by side.", "While one sign of carrier conducts, the coefficient depends on how the relaxation time changes with energy, and not on its length. The second set of values has scattering in proportion to the density of states, which in doped crystals missed measurements by more, nearly always falling short, and sometimes had the wrong sign.", "Doping only moves the Fermi level in the static crystal's bands, which is crude at 10²¹ per cm³. Phonon drag and polarons are left out, and whether the crystal can be so doped or so heated isn't calculated.", "The remaining notes are on the crystal's structure and ground state.", "The ground state's two gaps alone don't show whether spin–orbit coupling has inverted the bands."], "caution": "Some of these results are doubtful; see the notes after them.", "values": {"net_doping_per_cm3": [1e+18, 1e+19, 1e+20, 1e+21], "seebeck_coefficient_microvolt_per_K": {"300 K": [-108, -37, null, null], "600 K": [-188, -73, null, null], "900 K": [-212, -112, null, null]}, "seebeck_coefficient_with_scattering_by_density_of_states_microvolt_per_K": {"300 K": [-56, -4, null, null], "600 K": [-117, -14, null, null], "900 K": [-153, -30, null, null]}, "seebeck_coefficient_by_axis_microvolt_per_K": {"a": {"300 K": [-108, -37, null, null], "600 K": [-189, -74, null, null], "900 K": [-213, -112, null, null]}, "c": {"300 K": [-108, -36, null, null], "600 K": [-188, -73, null, null], "900 K": [-211, -110, null, null]}}, "conductivity_over_relaxation_time_1e18_per_ohm_m_s": {"300 K": [0.57, 3.5, null, null], "600 K": [0.5, 3.3, null, null], "900 K": [0.53, 3.1, null, null]}, "conductivity_over_relaxation_time_by_axis_1e18_per_ohm_m_s": {"a": {"300 K": [0.58, 3.5, null, null], "600 K": [0.51, 3.4, null, null], "900 K": [0.53, 3.1, null, null]}, "c": {"300 K": [0.56, 3.4, null, null], "600 K": [0.49, 3.2, null, null], "900 K": [0.51, 3.0, null, null]}}, "undoped_seebeck_coefficient_microvolt_per_K": {"300 K": -611, "600 K": -289, "900 K": -185}, "undoped_seebeck_coefficient_with_scattering_by_density_of_states_microvolt_per_K": {"300 K": -720, "600 K": -337, "900 K": -213}, "undoped_seebeck_coefficient_by_axis_microvolt_per_K": {"a": {"300 K": -613, "600 K": -291, "900 K": -187}, "c": {"300 K": -605, "600 K": -285, "900 K": -181}}, "undoped_conductivity_over_relaxation_time_1e18_per_ohm_m_s": {"300 K": 0.00018, "600 K": 0.037, "900 K": 0.27}, "undoped_conductivity_over_relaxation_time_by_axis_1e18_per_ohm_m_s": {"a": {"300 K": 0.00018, "600 K": 0.038, "900 K": 0.28}, "c": {"300 K": 0.00017, "600 K": 0.037, "900 K": 0.27}}, "undoped_carriers_of_each_sign_per_cm3": {"300 K": 240000000000000.0, "600 K": 6.2e+16, "900 K": 5.5e+17}, "fermi_level_above_the_conduction_band_bottom_eV": {"300 K": [0.08, 0.3, null, null], "600 K": [0.05, 0.29, null, null], "900 K": [0.01, 0.26, null, null]}, "conductivity_mass_in_electron_masses": {"300 K": [0.049, 0.081, null, null], "600 K": [0.057, 0.085, null, null], "900 K": [0.067, 0.091, null, null]}, "seebeck_mass_in_electron_masses": {"300 K": [0.04, 0.058, null, null], "600 K": [0.044, 0.059, null, null], "900 K": [0.05, 0.064, null, null]}, "highest_power_factor_over_relaxation_time_1e10_W_per_m_K2_s": {"300 K": 0.69, "600 K": 1.9, "900 K": 5.1}, "doping_at_that_power_factor_per_cm3": {"300 K": 7e+17, "600 K": 3e+18, "900 K": 4e+19}, "seebeck_coefficient_at_that_power_factor_microvolt_per_K": {"300 K": -130, "600 K": -125, "900 K": -80}, "with_a_coefficient_of_at_least_100_microvolt_per_K": {"highest_power_factor_over_relaxation_time_1e10_W_per_m_K2_s": {"900 K": 3.9}, "doping_at_that_power_factor_per_cm3": {"900 K": 1e+19}, "seebeck_coefficient_at_that_power_factor_microvolt_per_K": {"900 K": -100}}, "gap_of_these_bands_eV": 0.45}, "structure": {"cell": {"a": 5.968, "c": 11.874}, "sites": [["Cd", "2a", 0, 0, 0], ["Zn", "2c", 0, 0.5, 0.25], ["Sn", "2b", 0, 0, 0.5], ["Sn", "2d", 0, 0.5, 0.75], ["As", "8g", 0.2376, 0.26, 0.3698]], "relaxed_in": "r²SCAN+rVV10", "starting_structure": "a calculated one from the Open Quantum Materials Database"}, "ground_state": {"method": "r²SCAN+rVV10", "program": "dft", "energy_above_hull_meV_per_atom": 6, "magnetic_order": "none"}, "notes_on_the_results": {"notes": ["The bands are r²SCAN's, corrected by a fit to HSE06's own levels at 37 k-points. Near the edges the fit misses a point that is left out of it by about 4 meV, on average.", "The bands have a gap of 0.45 eV, against a gap of 0.08 eV in r²SCAN with spin–orbit coupling. HSE06 was made self-consistent on a thin k-mesh, which can widen a narrow gap by about 0.05 eV.", "Within 0.3 eV of their bottom, the conduction bands have minima at Γ (one valley).", "The undoped crystal's own electrons and holes change the coefficient by 10 μV/K or more up to 10¹⁸ per cm³ at 900 K, and the second set's often at heavier doping and lower temperature too. Those values hang on the gap, and on giving electrons and holes the same relaxation time.", "A null Seebeck coefficient at one doping is where the Fermi level would lie over 0.5 eV beyond the gap, which wasn't calculated.", "The highest power factor is sought among the dopings of 10¹⁷ to 10²¹ per cm³ that give the coefficient the carriers' own sign, and leave the Fermi level within 0.5 eV of the gap. At 900 K it is still rising at one of those limits. At 900 K its coefficient is under 100 μV/K in size, so the carriers' own conduction of heat would leave a poor thermoelectric.", "The remaining notes are on the crystal's structure and ground state.", "In r²SCAN+rVV10, a gap as narrow as this crystal's is often half the real one, or less."]}, "run_times": {"this_property": ["r²SCAN single point, 2 runs (8 atoms): 10 s (200 k-points) and 11 s (4×4×4 k-mesh) on 4 vCPUs (AMD EPYC).", "r²SCAN single point with band energies, 3 runs (8 atoms, 128 k-points): from 14 s (bands at 3 k-points) to 27 s (bands at 97 k-points) on 4 vCPUs (AMD EPYC), summing to 56 s.", "r²SCAN+SOC single point with band energies, 6 runs (8 atoms, 5×5×5 k-mesh): from 13 s (bands at 3 k-points) to 48 s (bands at 113 k-points) on 16 vCPUs (AMD EPYC), summing to 2.6 min.", "Gaussian-process model of a hybrid's correction to the bands, 3 runs: 1 s each on 4 vCPUs (AMD EPYC), summing to 3 s.", "HSE06+SOC single point with band energies, 2 runs (8 atoms, 16 k-points, light settings): 3.8 min (bands at 14 k-points) and 6.7 min (bands at 18 k-points) on 16 vCPUs (AMD EPYC).", "BoltzTraP2, band interpolation and Boltzmann transport (8 atoms, 10 bands, 188 irreducible k-points): 9 s on 4 vCPUs (AMD EPYC).", "BoltzTraP2, band interpolation and search for valleys (8 atoms, 10 bands, 188 irreducible k-points): 9 s on 4 vCPUs (AMD EPYC).", "Together these used 3.6 vCPU-hours."]}}